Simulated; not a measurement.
{"formula": "W0.25Cr0.75B", "space_group": "I4_1/amd", "property": "random alloy", "of": {"alloy": "W1-xCrxB", "x": 0.75}, "method": {"name": "r²SCAN on a special quasirandom cell of 64 atoms, at 0 K and without the entropy of mixing", "program": "The DFT code, and icet 4.0 for the arrangement", "known_error": "We have no test on such alloys, and in our tests on eight alloys of two metals, the mixing energy missed the measured or fitted one by 17 meV per atom on average, and by 48 in Cu–Au."}, "notes": ["The cell's spins were started in the antiferromagnetic order that was found for CrB. No other start was tried, so a lower state may exist, and a real alloy's spins may be disordered. The mixing energy is taken from each end member's own lowest state, which for WB has no moments.", "In our tests on metals, r²SCAN made strong magnets' moments 14% too large on average, and gave moments to many that have no magnetic order, which can also shift a mixing energy.", "The distances are means over each shared site's 7 nearest atoms.", "The formation energy is relative to antiferromagnetic bcc Cr, bcc W and α-rhombohedral B.", "r²SCAN puts the magnetic metals Cr, Fe and Co too low in energy beside many of their compounds, so one that has been made can seem unstable, most of all where that element is among its competing phases. In our tests, the formation energies of CoSb, Co₂P, Zr₂Co, HfCo₂, FeGe, FeSi and Cr₃Si lay about 0.1 to 0.2 eV per atom above measured ones, but those of Pt's alloys with Cr or Fe (CrPt₃, FePt, FePt₃ and Fe₃Pt) lay about as far below."], "values": {"mixing_energy_meV_per_atom": 17.0, "interaction_parameter_eV_per_shared_site": 0.182, "formation_energy_eV_per_atom": -0.396, "net_spin_moment_μB_per_atom": 0.0, "mean_sizes_of_spin_moments_in_atomic_spheres_μB": {"Cr": 0.73}, "density_g_per_cm3": 8.94, "volume_Å3_per_atom": 8.9, "volume_above_vegards_law_percent": 1.9, "mean_nearest_neighbour_distances_Å": {"W–B": 2.28, "Cr–B": 2.22}}, "structure": {"origin_choice": 2, "cell": {"a": 2.981, "c": 16.018}, "sites": [[{"W": 0.25, "Cr": 0.75}, "8e", 0, 0.25, 0.0721], ["B", "8e", 0, 0.25, 0.2181]], "relaxed_in": "r²SCAN", "starting_structure": "one between the relaxed WB and CrB, both begun in the structure of WB, which is a measured one from the Crystallography Open Database"}, "ground_state": {"method": "r²SCAN", "program": "dft", "energy_above_hull_meV_per_atom": 17}, "notes_on_the_results": {"notes": ["The mixing energy takes the end members on the cell's own k-points, and would be 16.9 meV per atom with them on their usual meshes. In our tests on small cells of metals, the k-points left errors of up to 4 meV per atom in the mixing energy.", "The structure is the supercell's average, in WB's symmetry, and the atoms lie up to 0.10 Å from its sites. A learned potential took the relaxation's first steps, and DFT finished it.", "Another structure of this formula, one from OQMD in space group Imm2, lies 12 meV per atom below the crystal. That structure has a formation energy of −0.407 eV per atom and 8.9 Å³ per atom, and is listed with 8 atoms in its primitive cell. On its own mesh of k-points, that structure's gap is zero in r²SCAN."]}, "run_times": {"this_property": ["r²SCAN single point, 5 runs (8 atoms): from 6 s (100 k-points, spin-polarised) to 9 s (1,024 k-points) on 4 vCPUs (AMD EPYC), summing to 36 s.", "r²SCAN relaxation (8 atoms, 576 k-points, 6 steps): 10 s on 4 vCPUs (AMD EPYC).", "r²SCAN single point with band energies (8 atoms, 675 k-points, bands at 255 k-points): 11 s on 4 vCPUs (AMD EPYC).", "r²SCAN single point with density of states (8 atoms, 243 k-points, 1,944-point k-mesh for the density of states): 8 s on 4 vCPUs (AMD EPYC).", "r²SCAN+SOC single point with density of states (8 atoms, 243 k-points, 1,944-point k-mesh for the density of states): 10 s on 16 vCPUs (AMD EPYC).", "The learned potential PET-OMat, first guess at the structure, which DFT may not use (8 atoms): 8 s on 4 vCPUs (AMD EPYC).", "r²SCAN single point, 15 runs: from 7 s (8 atoms, 576 k-points, light settings) to 44 s (8 atoms, 1,440 k-points) on 4 vCPUs (Intel Xeon), summing to 4.1 min.", "r²SCAN single point, 9 runs (spin-polarised): from 9 s (16 atoms, 288 k-points, light settings) to 14 min (64 atoms, 180 k-points) on 16 vCPUs (Intel Xeon), summing to 18 min.", "r²SCAN relaxation, 2 runs (8 atoms, 675 k-points, 6 steps): 12 to 14 s each on 4 vCPUs (Intel Xeon).", "r²SCAN relaxation, 6 runs (spin-polarised): from 10 s (8 atoms, 576 k-points, 9 steps) to 17 min (64 atoms, 80 k-points, 6 steps) on 16 vCPUs (Intel Xeon), summing to 19 min.", "r²SCAN single point with band energies (16 atoms, 800 k-points, bands at 442 k-points, spin-polarised): 76 s on 16 vCPUs (Intel Xeon).", "The learned potential PET-OMat, relaxations of the shaken end members, with the choice of their supercell (64 atoms): 15 s on 4 vCPUs (AMD EPYC).", "icet and the learned potential PET-OMat, search for a special quasirandom structure, and its relaxation to start DFT from (64 atoms): 40 s on 4 vCPUs (AMD EPYC).", "Together these used 11 vCPU-hours.", "Of these, the runs added for a random alloy's supercell (methods run: r²SCAN, a learned potential) used 11 vCPU-hours.", "A calculation may also rest on runs that weren't added for it.", "Its runs, timed or not, include those on its pure end members."]}}